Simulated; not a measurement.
{"formula": "Cs6BaBr8", "space_group": "R-3", "property": "Bader charges", "method": {"name": "r²SCAN+rVV10, with Bader's analysis of the density", "program": "our DFT code", "known_error": "In our tests on over 100 crystals, our DFT code's and VASP's mean charges of an element differed by 0.01 e in the median, and by about 0.3 e at most, in perchlorates, where our DFT code's match a calculation with all the electrons."}, "notes": ["A Bader charge is not an oxidation state: in a salt it's usually smaller, and in an alloy it also counts how the atoms share the space.", "Our own script averages the atoms' charges, and gives any maximum of the density on a bond between two like atoms of a non-metal or metalloid to those atoms.", "The remaining notes are on the crystal's structure and ground state.", "The gap of a halide in r²SCAN+rVV10 is typically 25 to 35% too narrow, by our tests."], "values": {"mean_charges_e": {"Cs": 0.84, "Ba": 1.54, "Br": -0.82}, "mean_basin_volumes_Å3": {"Cs": 38.8, "Ba": 27.6, "Br": 45.0}}, "structure": {"cell": {"a": 10.485, "c": 21.04}, "sites": [["Cs", "18f", 0.0146, 0.4063, 0.9193], ["Ba", "3a", 0, 0, 0], ["Br", "6c", 0, 0, 0.3418], ["Br", "18f", 0.0075, 0.2565, 0.0844]], "relaxed_in": "r²SCAN+rVV10", "starting_structure": "a calculated one from the Alexandria database"}, "ground_state": {"method": "r²SCAN+rVV10", "program": "our DFT code", "energy_above_hull_meV_per_atom": 52, "magnetic_order": "none"}, "notes_on_the_results": {"notes": ["The basins leave out 7% of the cell, where the density is under 0.001 electrons per bohr³."]}, "run_times": {"this_property": ["Our DFT code, r²SCAN+rVV10 single point with Bader charges (15 atoms, 4×4×4 k-mesh): 14 s on 16 vCPUs (Intel Xeon)."]}}